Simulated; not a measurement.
{"film": "amorphous Ga–Zn oxide (Ga:Zn = 1:1)", "defect": "an oxygen vacancy", "method": "Plane-wave PAW DFT in VASP 6.6.1, with the potentials In_d, Ga_d_GW, Zn, O and H, at 450 eV, in a periodic amorphous cell of about 72 metal atoms, made self-consistent at the one k-point (¼, ¼, ¼). Each run begins with a rough one in PBEsol, which in a charged cell gives a BRMIX warning, as it starts from neutral atoms. Every run is a single point at a structure that r²SCAN relaxed in our DFT code, in a cell that a learned potential had quenched. A defect's structure is a minimum from a search about one site. It needn't be the lowest there, nor its charge the stable one. The cell has one defect for about 100 O, and a uniform background cancels any charge. Its O are matched to the perfect film's by the least movement, which also names any vacant site, and a distance from the defect is from the nearest of that site and its H. r²SCAN and LAK are meta-GGAs, and HSE06 is a screened hybrid. A quadrupole coupling, as NMR sees it, is C_Q = eQV_zz/h, where V_zz is the largest principal value in size of the electric field gradient at the nucleus, with the atoms at rest and no spin. η is that tensor's asymmetry, from 0 to 1, and near 1 the sign of C_Q means little. Q is 2.85783 for ²H, −25.58 for ¹⁷O, 772 for ¹¹⁵In, 107 for ⁷¹Ga and 122 for ⁶⁷Zn, in mb (Pyykkö, Mol. Phys. 116, 1328, 2018), the last good to 8%. The cores are frozen, so their polarisation is left out. The atoms described are any H, any hydroxyl's O, the nearest metal to any H on metal and, where electrons are trapped, the nearby metal or pair of metals whose spheres gain most s electrons in r²SCAN. Beside an H, those must also match the metals that hold the electrons in our DFT code. If that leaves no O or no metal, the most changed one is added, which is that within 4 Å whose 1s level the defect moves most, up or down. In, Ga and Zn count as bonded to O within 2.65, 2.35 and 2.5 Å, and to H within 2.45, 2.2 and 2.25, and H to O within 1.3.", "film's_making": "The film is modelled by 8 cubic, periodic and stoichiometric cells of 162 atoms, with no surface and no hydrogen of their own. A learned potential cooled each from a melt, at 10 K/ps from 1,900 to 700 K, at no pressure. r²SCAN relaxed the cells to zero pressure, though a cube keeps a shear stress of about 1 GPa, and aged them: it put a vacancy (neutral, and +2) or a proton at each O, or a hydride beside each metal atom, relaxed, undid that and relaxed again, and kept any form that was over 0.04 eV lower with no O–O or metal–metal bond. A wider search can still find lower ones. A sputtered or ALD film isn't made so, and its structure may differ.", "known_errors": "Against PySCF's r²SCAN with all electrons in 11 small molecules, the gradients at In, Ga and Zn were on average 10 to 12% too small with the usual potentials, and 2 to 4% with semicore ones, which free the next s and p shells. With either they were about 4% too small at O, and 3% too large at H. In four cells of amorphous InGaZnO₄, semicore potentials raised In's by 10%, Ga's by 9% and Zn's by 4%. No value here is corrected for that. In five defects' cells with the usual potentials, a cutoff of 600 eV or four k-points moved an element's in r²SCAN by under 1% on average. No larger cell was tried, and no second code has repeated a film.", "lab_check": "Against seven measured couplings of Zn, Ga and O in crystalline oxides and hydroxides, r²SCAN's median miss was 20%, which misses our bar of 15%, LAK's 20% and HSE06's 18%. r²SCAN's were 20 to 26% too small at three Ga, 43% at the one Zn, and up to 17% too large at three O. With semicore potentials, which we tried afterwards, its median miss was 18%. We found none at In or H, or in a film.", "series": "Quadrupole couplings: oxygen vacancies in amorphous Ga–Zn oxide (Ga:Zn = 1:1)", "cell": {"name": "cell 8, site 98", "atoms_with_no_defect": "Ga36 Zn36 O90", "side_Å": 12.65, "film's_density_g/cm³": 5.17}, "charge": "+2", "metals_about_the_vacant_site_in_the_perfect_film": "Ga2Zn", "atoms_within_4_Å_of_the_defect_or_described_below,_by_their_numbers_in_this_cell,_xyz_in_Å": "the vacant site: 0.00 0.00 0.00; O 130: 0.24 1.35 0.75; Ga 27: 1.55 0.02 0.49; O 133: 0.53 -1.47 1.01; Ga 9: -1.00 1.58 -0.62; Zn 70: -1.41 -0.85 1.17; O 108: -2.31 0.50 0.08; O 148: 2.34 -0.07 -1.17; O 90: -0.27 1.38 -2.29; Zn 61: 1.11 0.13 -2.74; O 141: 2.78 0.83 1.54; O 93: -0.97 -2.64 -1.89; Zn 40: 0.29 2.19 2.59; O 75: -1.48 -0.89 3.13; O 156: -2.71 -2.29 0.68; Ga 29: 1.17 -2.58 2.35; O 128: -1.76 3.26 -0.75", "about_this_form": ["A wider search in r²SCAN has since found a lower form at this site and charge.", "The film doesn't go back once this defect is undone, so its changes include a lasting rearrangement."], "nuclei": [{"nucleus": "¹⁷O of atom 141", "is": "the most changed O within 4 Å", "neighbours_(and_how_many_O_each_metal_has)": "Ga at 1.81 Å (4 O), Ga at 1.81 Å (4 O), Zn at 2.07 Å (4 O)", "from_the_defect_Å": 3.29, "in_the_perfect_film": "Ga at 1.84 Å (4 O), Ga at 1.84 Å (4 O), Zn at 2.01 Å (4 O)", "moved_from_there_Å": 0.23, "in_the_perfect_film_in_r²SCAN": {"C_Q_MHz": -5.16, "η": 0.94}, "C_Q_MHz": {"r²SCAN": -4.99, "LAK": -4.66, "HSE06": -5.23}, "η": {"r²SCAN": 0.83, "LAK": 0.84, "HSE06": 0.81}}, {"nucleus": "⁶⁷Zn of atom 70", "is": "the most changed metal within 4 Å", "neighbours": "O at 1.95, 1.97, 2.00 and 2.04 Å; nearest metal Ga at 3.04 Å", "from_the_defect_Å": 2.01, "in_the_perfect_film": "O at 1.91, 1.92, 1.95 and 2.14 Å; nearest metal Ga at 2.84 Å", "moved_from_there_Å": 0.83, "in_the_perfect_film_in_r²SCAN": {"C_Q_MHz": 28.6, "η": 0.57}, "C_Q_MHz": {"r²SCAN": -16.9, "LAK": -17.1, "HSE06": -17.4}, "η": {"r²SCAN": 0.27, "LAK": 0.26, "HSE06": 0.26}}], "other_atoms_within_4_Å": {"columns": "the atom (and its neighbours), its distance from the defect in Å, C_Q in MHz in the perfect film in r²SCAN, the same here in r²SCAN, LAK and HSE06, and η here in r²SCAN", "rows": ["O 130 (Ga2Zn, was GaZn3) 1.56 -2.50 5.16 4.86 5.32 0.14", "Ga 27 (4 O) 1.63 13.6 15.8 15.8 16.4 0.28", "O 133 (Ga2Zn, was Ga3Zn) 1.86 -3.03 5.33 5.04 5.49 0.44", "Ga 9 (4 O, was 5 O) 1.97 7.3 -13.2 -13.0 -13.7 0.73", "O 108 (GaZn2, was Ga2Zn) 2.36 4.70 4.93 4.48 5.18 0.28", "O 148 (Ga2Zn2) 2.62 -3.08 -4.00 -3.83 -4.14 0.39", "O 90 (GaZn2) 2.69 4.34 5.09 4.70 5.27 0.58", "Zn 61 (4 O) 2.96 24.6 20.7 21.1 20.9 0.34", "O 93 (Ga2Zn) 3.39 4.88 4.33 3.96 4.53 0.94", "Zn 40 (4 O) 3.41 21.9 -13.0 -13.1 -13.3 0.80", "O 75 (Ga2Zn) 3.58 5.75 5.52 5.10 5.73 0.13", "O 156 (Ga2Zn) 3.61 5.32 5.57 5.19 5.77 0.60", "Ga 29 (4 O) 3.68 18.5 11.6 11.5 11.9 0.79", "O 128 (Ga2Zn, was Ga2Zn2) 3.78 -2.08 4.76 4.42 4.89 0.59"]}, "run_times": ["r²SCAN ground state, with core levels and field gradients, in VASP, 2 runs (161 to 162 atoms): 551 to 626 s each on 16 vCPUs (AMD EPYC).", "LAK ground state, with core levels and field gradients, in VASP (161 atoms): 1,017 s on 16 vCPUs (AMD EPYC).", "HSE06 ground state, with core levels and field gradients, in VASP (161 atoms): 3,478 s on 16 vCPUs (AMD EPYC)."]}